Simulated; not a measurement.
{"formula": "K3La2ScS6", "space_group": "C2/m", "property": "orbital make-up of the electronic states", "method": {"name": "r²SCAN+rVV10, with Löwdin's projections of the states", "program": "our DFT code", "known_error": "In our tests on 61 crystals, our DFT code and VASP agreed within 0.05 eV on a centre and 1 point on a share nine times in ten, but another choice of orbitals often changes a share by 10 to 60% of itself, and typically moves a centre by 0.1 eV, or by 0.3 for an early metal's d and 0.7 for a metal's p."}, "notes": ["Our DFT code projects the states on free atoms' orbitals, made orthogonal by Löwdin's method, and our own script averages over energy, so counts and shares are approximate.", "A shell's centre is the mean energy of the middle 80% of its filled states, over all its element's atoms, and its marks are the means around their 10% and 90% points. Its count includes its share of the bonds, so a formally empty shell has one too.", "Energies are from the valence-band top, and states are counted down to −12 eV, or −17 for K 3p, La 5d, Sc 3d and S 3p. A shell may have gaps between its marks, so its centre is a mean and needn't be a level. Weight in a distant band can pull a mark far out, and the centre too.", "The shares of the highest filled and the lowest empty state are means over any states that are degenerate with them. Those within 0.3 eV can differ, since a flatter band nearby can outweigh that state.", "The rest of the states lies in shells that aren't named, such as most elements' outer s, or in no orbital, as between the atoms. Most metals' empty p shells aren't projected on, so their neighbours' counts and shares take in part of that weight.", "The d shells of La and Sc are wide enough to take in part of the neighbours' states, so their weight in the filled states can be too high.", "The f shell of La is empty in the free atom, so its count is mixed in from other states, and its weight in the filled states depends much on the projection.", "The remaining notes are on the crystal's structure and ground state.", "The gap in r²SCAN+rVV10 is typically 20 to 30% too narrow, by our tests."], "values": {"filled_shells": {"K 3p": {"electrons_per_atom": 6.0, "centre_eV": -12.62, "lower_mark_eV": -12.8, "upper_mark_eV": -12.4}, "La 5d": {"electrons_per_atom": 1.8, "centre_eV": null, "lower_mark_eV": null, "upper_mark_eV": -0.8}, "La 4f": {"electrons_per_atom": 0.2, "centre_eV": -0.71, "lower_mark_eV": -3.9, "upper_mark_eV": -0.2}, "Sc 3d": {"electrons_per_atom": 1.5, "centre_eV": null, "lower_mark_eV": null, "upper_mark_eV": -0.9}, "S 3p": {"electrons_per_atom": 4.9, "centre_eV": -1.19, "lower_mark_eV": -2.2, "upper_mark_eV": -0.3}}, "shares_within_0.3_eV_of_the_valence_band_top_percent": {"S 3p": 91, "La 4f": 4, "La 5d": 2, "the rest": 3}, "shares_within_0.3_eV_of_the_conduction_band_bottom_percent": {"La 5d": 41, "Sc 3d": 35, "S 3p": 7, "La 4f": 2, "the rest": 14}, "shares_of_the_highest_filled_state_percent": {"S 3p": 92, "La 4f": 5, "the rest": 2}, "shares_of_the_lowest_empty_state_percent": {"La 5d": 44, "Sc 3d": 33, "S 3p": 6, "the rest": 16}}, "structure": {"cell": {"a": 7.142, "b": 12.373, "c": 7.638, "beta": 108.26}, "sites": [["K", "2a", 0, 0, 0], ["K", "4g", 0, 0.3313, 0], ["La", "4h", 0, 0.1665, 0.5], ["Sc", "2d", 0, 0.5, 0.5], ["S", "4i", 0.2598, 0, 0.7048], ["S", "8j", 0.2232, 0.3453, 0.7053]], "relaxed_in": "r²SCAN+rVV10", "starting_structure": "a calculated one from the Alexandria database"}, "ground_state": {"method": "r²SCAN+rVV10", "program": "our DFT code", "energy_above_hull_meV_per_atom": 28, "magnetic_order": "none"}, "notes_on_the_results": {"notes": ["Part of La 5d lies far down, among the s bands, which pull its lower mark down to −10.9 eV, and can pull its centre too, which comes out at −2.72 eV, so neither is given as a value.", "Part of Sc 3d lies far down, among the s bands, which pull its lower mark down to −7.4 eV, and can pull its centre too, which comes out at −1.71 eV, so neither is given as a value.", "The highest energy at which K 3p holds most of the states is −12.50 eV, and the next band begins 1.00 eV above that."]}, "run_times": {"this_property": ["Our DFT code, r²SCAN+rVV10 single point with density of states (12 atoms, 100 k-points, 800-point k-mesh for the density of states): 36 s on 16 vCPUs (AMD EPYC)."]}}